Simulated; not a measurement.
{"material": "amorphous SiO₂/largely crystalline HfO₂ with an oxide layer of 50% Gd and 50% P", "family": "dipole layers between amorphous silica and largely crystalline hafnia", "design": {"dopant": "P", "codopant": "Gd", "share": 50}, "added_cations_1e14_per_cm2": {"Gd": 3.63, "P": 3.63}, "method": "Learned potentials made this structure. NEP89 quenched the two films, and PET-MAD relaxed them, and then, with every mass set to 25 u, melted the middle of the stack at 5000 K, held it at 3200 K for 4.5 ps, cooled it to 1400 K in 9 ps and then to 100 K, and relaxed it. r²SCAN in VASP at 420 eV (PAW, Γ point, dipole correction) then relaxed it for up to 12 steps, towards 0.12 eV/Å. Atoms tagged 0 stayed where the potentials put them, and those tagged 2 moved as one body. A threshold shift is the vacuum step of a blank, which is the same stack with a layer of HfO₂, less this stack's. The learned potential is poor for open 4f shells, so it melted Y in place of Gd, and only the DFT relaxation tells the two apart. There Gd is trivalent, with its 4f electrons held in the core, so their levels are left out of the gap. In trials with P alone, no chain of bonds joined the silica to the hafnia in 3 of 16 cells. The shift of such a cell is that of two separate faces with the oxide between them, and not of a bonded gate stack. Our DFT code has no PAW file of Eu, Gd or Yb with 4f in the core, so VASP calculated these cells. The undoped ones are our DFT code's.", "check_against_measurements": "This method missed its check: for six elements, differences between mean shifts were 0.32 V off, where 0.25 was allowed and predicting no change gives 0.44. That supports a large change's direction, and not its size. The other quantities are unchecked. Measured with Gd alone, in other stacks: about −0.35 V from a cap of unknown dose, though +0.11 V without the gate's silicon overlayer (Caraveo-Frescas et al., Applied Physics Letters, 2012). No measured shift was compared for P.", "limits": "There is no silicon channel, gate metal or fixed charge, and the layer was put at the interface by hand. The potentials have no explicit long-range electrostatics. PET-MAD's energies favour large dipoles more than r²SCAN's do, so it probably exaggerates differences between layers. The slab's free faces can set its gap. The melt's height is fixed by an assumed volume for each oxide, which the added thickness mostly repeats.", "note": "This is one small glass. Its step scatters from glass to glass by 0.6 to 1.2 V, depending on the layer, so only the mean of many is a prediction. A state's shares are of its weight inside VASP's PAW spheres, and another division would give other shares.", "zero_of_the_shifts": "The blank only adds HfO₂ to HfO₂, which should shift nothing, yet its vacuum step lies 0.26 ± 0.05 V from that of the stack with no layer, for an unknown cause. So the zero of these shifts is unsure by about that much, and those from the blank were mostly more negative than the measured ones.", "threshold_shift_of_all_cells_V": {"mean": -0.364, "standard_error": 0.089, "cells": 127, "mean_from_the_stack_with_no_layer": -0.092}, "r2SCAN": {"vacuum_step_hafnia_less_silica_eV": -4.468, "slab_gap_eV": 1.441, "highest_filled_state_shares": {"O": 0.96, "Si": 0.02, "Hf": 0.0, "P": 0.0, "Gd": 0.02}, "lowest_empty_state_shares": {"O": 0.14, "Si": 0.0, "Hf": 0.86, "P": 0.0, "Gd": 0.0}, "threshold_shift_V": 3.053, "largest_force_left_eV_per_angstrom": 0.205, "dopants": {"Gd": {"effective_coordination_number": 5.11, "oxygen_bond_angstrom": 2.259, "share_of_its_oxygens_on_Si": 0.15, "share_of_its_oxygens_on_Hf": 0.5}, "P": {"effective_coordination_number": 3.93, "oxygen_bond_angstrom": 1.533, "share_of_its_oxygens_on_Si": 0.25, "share_of_its_oxygens_on_Hf": 0.31}}, "Si_O_Si_bridges": 44, "oxygens_on_one_Si": 8, "O_O_bonds": 0}, "structure_from_the_learned_potentials": {"cell_angstrom": [10.5, 10.5, 30.0], "elements": "O O O O O Si Si O Si Si Si O Si Si O O O Si O Si Si O O Si Si Si O O O O O Si O O O O O O O O Si O O O Si O O O O O O O O Si O O O Si Si O Si Si Si O Si O Si O O O O O Hf O O O Hf O Hf O O O O O O O Hf O O O Hf Hf O O O O Hf O O O O O O Hf Hf O Hf O Hf O O Hf O O Hf Hf O O Hf O Hf O Hf O Hf O Hf O O Hf O Hf O O Hf O O O O O O O Hf Hf O O O O O P P O O O Gd P O O Gd Gd O O O P Gd O O O", "tags": "101011000000111100101101001100010011001110100001010111001011010010110110211222221212112212212221212111111112222111222112211211122212121221211211111111111111111111111111", "positions_angstrom": [[9.695, 7.566, 10.244], [6.463, 9.793, 5.287], [8.348, 6.455, 12.12], [7.145, 3.904, 5.668], [6.446, 4.85, 12.507], [9.354, 0.84, 9.069], [5.062, 9.721, 6.125], [4.737, 3.018, 6.211], [2.286, 0.317, 6.205], [1.471, 7.931, 7.474], [6.609, 5.971, 8.56], [3.157, 4.156, 7.941], [1.906, 5.597, 11.809], [9.557, 6.2, 11.103], [1.347, 8.198, 9.04], [1.968, 4.187, 12.631], [5.326, 6.929, 8.186], [5.747, 4.28, 6.403], [2.77, 6.829, 12.388], [3.699, 2.698, 7.401], [0.316, 8.728, 10.153], [4.784, 3.452, 10.968], [3.79, 0.089, 5.569], [5.406, 3.646, 12.474], [8.681, 3.822, 6.236], [6.807, 9.943, 8.554], [10.074, 10.125, 9.858], [3.947, 8.718, 10.935], [4.597, 8.189, 6.016], [6.177, 4.528, 7.954], [0.676, 4.201, 8.58], [3.985, 2.213, 10.19], [8.748, 3.639, 7.856], [8.982, 10.395, 5.348], [0.373, 6.011, 11.985], [6.83, 5.827, 10.104], [1.889, 9.407, 6.916], [8.011, 6.479, 7.84], [9.717, 2.252, 9.784], [7.722, 0.691, 9.075], [2.152, 4.157, 9.214], [4.516, 2.015, 8.62], [5.965, 2.34, 13.129], [9.978, 0.842, 7.564], [9.97, 1.032, 5.948], [5.452, 10.163, 7.664], [8.366, 7.775, 5.525], [2.439, 2.784, 10.003], [2.732, 6.909, 7.222], [1.264, 8.848, 11.462], [0.962, 0.732, 5.341], [2.962, 9.254, 13.342], [3.983, 0.929, 11.076], [2.775, 8.91, 14.905], [9.45, 2.54, 5.589], [2.49, 1.681, 7.078], [5.842, 7.357, 11.892], [7.912, 9.303, 5.866], [5.584, 8.813, 11.204], [6.391, 8.992, 9.789], [9.066, 6.73, 6.58], [6.832, 6.141, 11.681], [4.341, 6.862, 6.876], [4.889, 5.607, 5.971], [2.743, 8.4, 11.935], [9.337, 5.275, 5.898], [9.726, 3.74, 9.135], [6.047, 9.87, 12.259], [0.046, 7.358, 6.91], [2.316, 5.391, 10.256], [9.322, 4.856, 10.222], [7.828, 9.237, 7.5], [9.594, 9.377, 23.173], [9.31, 5.948, 21.007], [7.415, 5.046, 16.067], [0.207, 0.627, 22.893], [6.926, 7.626, 24.264], [5.774, 2.377, 24.703], [4.335, 2.375, 23.183], [2.966, 9.368, 24.646], [6.779, 9.365, 20.799], [0.522, 5.877, 24.709], [1.623, 4.124, 18.85], [5.775, 5.88, 24.703], [4.318, 4.161, 19.186], [9.339, 9.369, 20.942], [6.926, 4.128, 24.269], [2.965, 5.872, 24.657], [1.419, 0.233, 19.205], [0.208, 4.125, 22.896], [9.591, 2.377, 23.176], [2.782, 7.457, 20.681], [2.929, 0.625, 22.698], [5.454, 4.125, 22.887], [2.966, 2.367, 24.662], [4.036, 7.509, 19.13], [9.593, 5.877, 23.172], [4.094, 2.276, 20.938], [0.522, 2.374, 24.713], [9.14, 7.654, 18.828], [3.69, 2.389, 17.318], [6.427, 0.54, 18.999], [1.41, 6.469, 17.277], [5.214, 2.199, 18.867], [7.937, 7.642, 20.567], [2.894, 2.129, 13.783], [2.458, 0.85, 17.34], [5.456, 7.623, 22.878], [4.337, 5.873, 23.183], [2.932, 7.613, 22.697], [8.213, 2.381, 24.641], [10.338, 9.386, 19.108], [9.478, 4.04, 19.053], [1.671, 5.756, 20.846], [1.674, 7.622, 24.282], [1.673, 4.122, 24.289], [8.182, 4.127, 22.684], [1.557, 7.835, 15.162], [5.363, 5.967, 19.385], [8.182, 0.631, 22.684], [6.923, 0.628, 24.266], [6.795, 5.891, 20.812], [2.76, 0.743, 20.667], [8.213, 9.378, 24.634], [2.785, 4.079, 20.574], [0.88, 1.98, 17.365], [7.869, 0.746, 20.491], [2.93, 4.115, 22.705], [0.523, 9.375, 24.71], [4.339, 9.373, 23.175], [2.321, 4.211, 15.104], [1.675, 0.623, 24.284], [6.782, 2.648, 20.242], [0.21, 7.628, 22.888], [8.081, 4.185, 20.529], [5.774, 9.377, 24.696], [8.214, 5.881, 24.636], [1.141, 8.085, 19.852], [8.184, 7.625, 22.681], [9.244, 2.375, 21.03], [4.141, 5.829, 21.08], [5.452, 0.627, 22.881], [0.129, 2.399, 19.17], [5.3, 9.32, 19.329], [4.232, 4.271, 13.516], [4.92, 9.415, 17.358], [1.521, 2.383, 20.702], [9.826, 7.057, 16.008], [6.635, 8.352, 15.87], [2.845, 3.618, 13.795], [5.335, 9.134, 15.908], [5.154, 5.345, 17.132], [2.489, 10.248, 15.726], [7.09, 5.006, 18.516], [4.668, 0.7, 13.118], [6.493, 4.504, 17.117], [9.288, 0.709, 19.024], [6.28, 3.01, 17.259], [2.954, 4.469, 17.091], [0.232, 5.917, 19.258], [6.559, 7.668, 18.882], [0.545, 8.877, 17.211], [3.894, 0.548, 18.995], [0.69, 7.546, 16.427], [7.875, 7.057, 16.944], [5.33, 10.402, 15.134], [3.849, 9.38, 20.987], [4.161, 8.177, 15.398]]}, "structure_after_r2SCAN": {"cell_angstrom": [10.5, 10.5, 30.0], "elements": "O O O O O Si Si O Si Si Si O Si Si O O O Si O Si Si O O Si Si Si O O O O O Si O O O O O O O O Si O O O Si O O O O O O O O Si O O O Si Si O Si Si Si O Si O Si O O O O O Hf O O O Hf O Hf O O O O O O O Hf O O O Hf Hf O O O O Hf O O O O O O Hf Hf O Hf O Hf O O Hf O O Hf Hf O O Hf O Hf O Hf O Hf O Hf O O Hf O Hf O O Hf O O O O O O O Hf Hf O O O O O P P O O O Gd P O O Gd Gd O O O P Gd O O O", "tags": "101011000000111100101101001100010011001110100001010111001011010010110110211222221212112212212221212111111112222111222112211211122212121221211211111111111111111111111111", "positions_angstrom": [[9.731, 7.558, 10.262], [6.463, 9.793, 5.287], [8.35, 6.483, 12.126], [7.145, 3.904, 5.668], [6.502, 4.834, 12.531], [9.361, 0.841, 9.067], [5.062, 9.721, 6.125], [4.737, 3.018, 6.211], [2.286, 0.317, 6.205], [1.471, 7.931, 7.474], [6.609, 5.971, 8.56], [3.157, 4.156, 7.941], [1.888, 5.577, 11.846], [9.559, 6.196, 11.108], [1.367, 8.204, 9.052], [1.982, 4.226, 12.775], [5.326, 6.929, 8.186], [5.747, 4.28, 6.403], [2.754, 6.813, 12.424], [3.699, 2.698, 7.401], [0.332, 8.737, 10.156], [4.83, 3.447, 10.995], [3.79, 0.089, 5.569], [5.459, 3.63, 12.49], [8.681, 3.822, 6.236], [6.807, 9.943, 8.554], [10.088, 10.127, 9.862], [3.954, 8.777, 11.075], [4.597, 8.189, 6.016], [6.177, 4.528, 7.954], [0.676, 4.201, 8.58], [4.025, 2.217, 10.195], [8.748, 3.639, 7.856], [8.982, 10.395, 5.348], [0.354, 5.974, 12.028], [6.838, 5.818, 10.108], [1.889, 9.407, 6.916], [8.011, 6.479, 7.84], [9.725, 2.254, 9.789], [7.728, 0.689, 9.077], [2.151, 4.14, 9.214], [4.516, 2.015, 8.62], [5.985, 2.329, 13.197], [9.978, 0.842, 7.564], [9.97, 1.032, 5.948], [5.452, 10.163, 7.664], [8.366, 7.775, 5.525], [2.475, 2.782, 10.029], [2.732, 6.909, 7.222], [1.264, 8.849, 11.495], [0.962, 0.732, 5.341], [2.892, 9.168, 13.483], [4.07, 0.951, 11.12], [2.796, 8.79, 15.032], [9.45, 2.54, 5.589], [2.49, 1.681, 7.078], [5.826, 7.322, 11.897], [7.912, 9.303, 5.866], [5.61, 8.808, 11.252], [6.369, 9.029, 9.825], [9.066, 6.73, 6.58], [6.843, 6.13, 11.678], [4.341, 6.862, 6.876], [4.889, 5.607, 5.971], [2.722, 8.388, 12.002], [9.337, 5.275, 5.898], [9.721, 3.737, 9.132], [6.107, 9.805, 12.363], [0.046, 7.358, 6.91], [2.299, 5.346, 10.306], [9.324, 4.855, 10.232], [7.828, 9.237, 7.5], [9.568, 9.122, 23.41], [9.309, 5.697, 21.245], [7.564, 4.722, 16.433], [0.181, 0.372, 23.13], [6.899, 7.371, 24.5], [5.748, 2.122, 24.94], [4.308, 2.12, 23.42], [2.94, 9.113, 24.882], [6.776, 9.104, 21.004], [0.496, 5.622, 24.946], [1.661, 3.872, 19.064], [5.748, 5.625, 24.94], [4.363, 3.913, 19.464], [9.338, 9.114, 21.211], [6.9, 3.872, 24.506], [2.939, 5.616, 24.894], [1.384, 0.028, 19.492], [0.181, 3.87, 23.133], [9.565, 2.122, 23.412], [2.793, 7.222, 20.918], [2.903, 0.37, 22.935], [5.428, 3.87, 23.124], [2.94, 2.112, 24.899], [4.059, 7.261, 19.384], [9.567, 5.622, 23.408], [4.097, 2.005, 21.18], [0.496, 2.119, 24.95], [9.138, 7.464, 19.06], [3.681, 2.135, 17.614], [6.41, 0.305, 19.269], [1.531, 6.284, 17.505], [5.191, 1.938, 19.134], [7.94, 7.399, 20.794], [2.928, 2.142, 13.863], [2.451, 0.591, 17.586], [5.43, 7.368, 23.114], [4.311, 5.618, 23.419], [2.906, 7.358, 22.934], [8.187, 2.126, 24.878], [10.343, 9.146, 19.369], [9.504, 3.755, 19.326], [1.692, 5.515, 21.036], [1.648, 7.367, 24.519], [1.646, 3.867, 24.526], [8.156, 3.872, 22.921], [1.612, 7.692, 15.403], [5.389, 5.718, 19.654], [8.156, 0.376, 22.92], [6.897, 0.372, 24.503], [6.796, 5.663, 21.086], [2.767, 0.481, 20.906], [8.187, 9.122, 24.87], [2.788, 3.837, 20.783], [0.885, 1.716, 17.621], [7.858, 0.508, 20.732], [2.904, 3.86, 22.942], [0.497, 9.12, 24.947], [4.313, 9.118, 23.412], [2.469, 4.188, 15.23], [1.648, 0.368, 24.521], [6.796, 2.39, 20.514], [0.184, 7.372, 23.125], [8.091, 3.929, 20.774], [5.748, 9.122, 24.933], [8.188, 5.626, 24.872], [1.139, 7.888, 20.167], [8.158, 7.37, 22.918], [9.243, 2.12, 21.301], [4.142, 5.592, 21.333], [5.426, 0.372, 23.118], [0.156, 2.121, 19.41], [5.314, 9.062, 19.504], [4.283, 4.268, 13.54], [5.018, 9.166, 17.538], [1.551, 2.147, 20.934], [9.919, 6.877, 16.316], [6.663, 8.188, 15.975], [2.914, 3.628, 13.86], [5.377, 8.998, 16.037], [5.286, 5.118, 17.427], [2.529, 10.09, 15.936], [7.136, 4.706, 18.869], [4.703, 0.653, 13.176], [6.59, 4.226, 17.45], [9.277, 0.458, 19.294], [6.303, 2.752, 17.583], [3.022, 4.273, 17.246], [0.236, 5.663, 19.432], [6.575, 7.4, 19.117], [0.672, 8.668, 17.519], [3.88, 0.258, 19.229], [0.799, 7.367, 16.676], [7.873, 6.867, 17.079], [5.357, 10.297, 15.333], [3.851, 9.13, 21.244], [4.2, 8.067, 15.51]]}, "run_times": ["melt and quench of 2 cells with the learned potential PET-MAD, 64 runs (168 atoms): 2,026 to 5,715 s each on 4 vCPUs (AMD EPYC, Intel Xeon).", "r²SCAN relaxation in VASP, 127 runs (168 atoms): 1,042 to 12,945 s each on 16 vCPUs (AMD EPYC, Intel Xeon).", "HSE06 single point in VASP, 4 runs (168 atoms): 2,112 to 3,821 s each on 16 vCPUs (AMD EPYC)."]}